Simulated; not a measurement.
{"formula": "Ga2(SeO4)3", "space_group": "R-3", "property": "electronic permittivity and Born charges", "method": {"name": "HSE06 perturbation theory, with the ions held, on the structure from r²SCAN", "program": "dft", "known_error": "In our tests of HSE06 on 19 crystals without moments, the electronic permittivity was typically 2% from the measured one, and at worst 35% too low."}, "notes": ["Those differ slightly, which adds to the error of any difference between the runs, and can by itself fail a check.", "The indices and the reflectance, at normal incidence, hold well below the gap and above the vibrations, and the polarisability is by Clausius and Mossotti's relation. A single permittivity is a mean over directions, and the single index and the reflectance follow from the mean electronic permittivity. The principal indices are listed lowest first, and the birefringence is their spread.", "Tensors have x along a and y in the plane of a and b, and a Born tensor is that of the atom at its site's listed position, with a row for each direction of the field. An element's sites are numbered in the structure's order.", "The structure's stability wasn't tested in HSE06.", "The remaining notes are on the crystal's structure and ground state.", "The gap in r²SCAN is typically 20 to 30% too narrow, by our tests."], "caution": "Some of these results are doubtful; see the notes after them.", "structure": {"cell": {"a": 8.386, "c": 22.788}, "sites": [["Ga", "6c", 0, 0, 0.1428], ["Ga", "6c", 0, 0, 0.3496], ["Se", "18f", 0.0022, 0.2894, 0.7489], ["O", "18f", 0.0151, 0.8088, 0.1874], ["O", "18f", 0.045, 0.1994, 0.0879], ["O", "18f", 0.0965, 0.221, 0.3985], ["O", "18f", 0.0994, 0.2216, 0.6995]], "relaxed_in": "r²SCAN", "starting_structure": "a calculated one from the Materials Cloud three-dimensional crystals database, as copied in the data set Massive Atomic Diversity"}, "values": {"electronic_permittivity": 2.87, "refractive_index": 1.69, "principal_refractive_indices": [1.686, 1.697, 1.697], "birefringence": 0.011, "reflectance_below_the_gap": 0.066, "electronic_polarisability_Å3_per_formula_unit": 21.2, "electronic_permittivity_tensor": [[2.88, 0, 0], [0, 2.88, 0], [0, 0, 2.84]], "born_charges_e": [{"site": "Ga1", "mean": 3.88, "tensor": [[3.86, -0.28, 0], [0.28, 3.86, 0], [0, 0, 3.92]]}, {"site": "Ga2", "mean": 3.82, "tensor": [[3.79, -0.82, 0], [0.82, 3.79, 0], [0, 0, 3.88]]}, {"site": "Se", "mean": 3.63, "tensor": [[3.54, 0.24, 0.39], [-0.65, 3.81, -0.06], [0.4, 0.66, 3.55]]}, {"site": "O1", "mean": -1.53, "tensor": [[-1.08, 0.3, -0.43], [0.41, -1.64, 0.79], [-0.44, 0.56, -1.88]]}, {"site": "O2", "mean": -1.54, "tensor": [[-1.58, 0.69, -0.37], [0.67, -1.78, 0.49], [-0.46, 0.66, -1.26]]}, {"site": "O3", "mean": -1.59, "tensor": [[-1.26, 0.46, 0.28], [0.55, -2.2, -0.65], [0.4, -0.75, -1.29]]}, {"site": "O4", "mean": -1.54, "tensor": [[-1.38, 0.39, 0.4], [0.38, -1.52, -0.59], [0.46, -0.63, -1.72]]}]}, "ground_state": {"method": "r²SCAN", "program": "dft", "energy_above_hull_meV_per_atom": 0, "magnetic_order": "none"}, "notes_on_the_results": {"notes": ["The field's k-mesh was a little too coarse. So HSE06's response is corrected by two thirds of the change that r²SCAN shows from that mesh to a converged one, since HSE06's electronic permittivity changed by about that share in our tests. Uncorrected, the mean electronic permittivity is 2.85."]}, "run_times": {"this_property": ["HSE06 single point (34 atoms, 9 k-points): 22 s on 16 vCPUs (Intel Xeon).", "HSE06 DFPT permittivity and Born charges with their ground state (34 atoms, 9 k-points): 9.3 min on 16 vCPUs (AMD EPYC).", "r²SCAN DFPT permittivity and Born charges with their ground state (34 atoms, 9 k-points): 87 s on 16 vCPUs (Intel Xeon).", "r²SCAN DFPT permittivity and Born charges with their ground state (34 atoms, 25 k-points, further k-points of its own for the field's response): 38 s on 16 vCPUs (AMD EPYC).", "Together these used 3.1 vCPU-hours."]}}